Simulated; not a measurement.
{"formula": "PbTaSe2", "space_group": "P-6m2", "property": "sound speeds, the Debye temperature, and rough estimates of the thermal conductivity", "method": {"name": "Christoffel's equation for sound, starting from the crystal as relaxed in vdW-DF-cx", "program": "VASP 6.6.1", "run_in": "vdW-DF-cx", "by_quantity": ["Debye temperature, longitudinal speed of sound, transverse speed of sound: vdW-DF-cx, from the elastic constants"], "in_general": "The elastic constants, from strained cells in the ground state's own method, give the speeds and the Debye temperature. Cahill's model gives the conductivity of a glass, and Slack's formula a rough one for the crystal, with no scattering calculated and the anharmonicity guessed from Poisson's ratio. In our test on 51 measured crystals, with r²SCAN's elastic constants, Slack's was typically off by a factor of 2.6, either way. The ground state's own program gives the stresses. Our own scripts fit the elastic constants to them, and apply the published formulas."}, "caution": "Some of these results are doubtful; see the notes after them.", "structure": {"cell": {"a": 3.43, "c": 9.372}, "sites": [["Pb", "1a", 0, 0, 0], ["Ta", "1d", "1/3", "2/3", 0.5], ["Se", "2g", 0, 0, 0.3224]], "relaxed_in": "vdW-DF-cx", "starting_structure": "a measured one from the Crystallography Open Database"}, "values": {"longitudinal_sound_speed_of_a_polycrystal_in_km/s": 3.18, "shear_sound_speed_of_a_polycrystal_in_km/s": 1.48, "Debye_mean_of_the_sound_speeds_in_km/s": 1.37, "highest_sound_speed_in_any_direction_in_km/s": 4.21, "lowest_sound_speed_in_any_direction_in_km/s": 0.59, "acoustic_impedance_of_a_polycrystal_in_MRayl": 30.2, "Debye_temperature_from_the_elastic_constants_in_K": 142, "least_lattice_thermal_conductivity_at_300_K_by_Cahill's_model_in_W/(m_K)": 0.4, "lattice_thermal_conductivity_at_300_K_by_Slack's_formula_in_W/(m_K)": null}, "notes_on_the_results": {"notes": ["Sound, from the elastic constants by VASP's vdW-DF-cx: in a polycrystal 3.18 km/s lengthwise and 1.48 in shear, from a bulk modulus of 68.3 GPa, a shear modulus of 20.8 GPa and a density of 9.50 g/cm³. Its acoustic impedance is 30.2 MRayl.", "The three waves' speeds in km/s are 3.78, 2.23 and 0.59 along a; 4.21, 0.59 and 0.59 along c. Over all directions they range from 0.59 to 4.21.", "Debye temperature: 142 K, from a mean speed of 1.37 km/s, which is over the single crystal's directions and weights the slowest waves most.", "Cahill's model gives 0.40 W/(m K) at 300 K for the conductivity that its lattice would have as a glass, which is roughly the least that it could have.", "In vdW-DF-cx it is a metal, whose electrons carry and scatter heat, so Slack's estimate is left out.", "A strain moves atoms by up to 0.06 Å, so a constant may depend on the strain's size."]}, "run_times": {"this_calculation": ["The learned potential PET-OMat, finite-difference Hessian to precondition DFT's relaxation, 5 runs (4 atoms): 7 to 10 s each on 4 vCPUs (Intel Xeon), summing to 42 s.", "VASP, vdW-DF-cx relaxation in a fixed cell for the elastic constants, 5 runs (4 atoms, 3,528 k-points): from 2.5 min (2 steps) to 18 min (3 steps) on 16 vCPUs, summing to 43 min.", "VASP, vdW-DF-cx single point for the elastic constants (4 atoms, 3,528 k-points): 1.7 min on 16 vCPUs (Intel Xeon).", "Together these used 12 vCPU-hours."]}}